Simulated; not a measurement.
{"formula": "TiSe2", "space_group": "P-3m1", "property": "the optical frequencies, with the atoms that move in each", "method": {"name": "lattice dynamics at Γ, starting from the crystal as relaxed in PBEsol", "program": "our DFT code", "run_in": "PBEsol", "as_run": ["Our DFT code calculated the vibrations at Γ by perturbation theory in PBEsol, for the relaxed crystal."], "in_general": "The harmonic frequencies at the zone centre of the primitive cell are calculated in the ground state's own method and magnetic order, for a metal or an insulator. They leave out the longitudinal shift, anharmonicity and the rest of the zone, so they can't show that a crystal is stable. Against 15 or more crystals' measurements, r²SCAN's and HSE06's highest frequency was typically 2 or 3% off, more if soft. Our DFT code gives the force constants, or VASP the forces on displaced atoms, from which our own scripts take them. The scripts impose the crystal's symmetry and the acoustic sum rule, and find the modes."}, "notes": ["Our DFT code calculated the vibrations at Γ by perturbation theory in PBEsol, for the relaxed crystal."], "values": {"lowest_optical_vibration_at_Γ_in_cm⁻¹": 139, "highest_vibration_at_Γ_without_the_longitudinal_shift_in_cm⁻¹": 305}, "structure": {"cell": {"a": 3.471, "c": 5.965}, "sites": [["Ti", "1a", 0, 0, 0], ["Se", "2d", "1/3", "2/3", 0.2596]], "relaxed_in": "PBEsol", "starting_structure": "a measured one from the Crystallography Open Database"}, "notes_on_the_results": {"notes": ["Optical vibrations at Γ in cm⁻¹, each with the element that has the largest share of its kinetic energy: 139 (×2, 100% Se), 163 (×2, 77% Ti), 199 (100% Se), 305 (77% Ti).", "Each element's frequency in cm⁻¹, if one of its atoms moved in every primitive cell, all in step, with the other atoms held, as a root mean square over sites and directions: Ti 194 and Se 137. That leaves out the forces between an atom and its own copies, the nearest 3.5 Å away, so an atom that moved alone could be far faster. The root mean square of all the frequencies at Γ, with the three acoustic ones as zero, is 158 cm⁻¹."]}, "run_times": {"this_calculation": ["Our DFT code, PBEsol DFPT Γ-point phonons with their ground state (3 atoms, 3,600 k-points): 99 s on 16 vCPUs (AMD EPYC)."]}}